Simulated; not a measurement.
{"formula": "AgBiF4", "space_group": "P4/mmm", "property": "dielectric response", "method": {"name": "r²SCAN perturbation theory, at 0 K", "program": "dft", "known_error": "In our tests of r²SCAN on salts of Pb or Bi, without spin–orbit coupling, the static permittivity was typically 17% from the measured one and up to 68% (12 crystals), and no electronic permittivity under 10 was compared with a measurement."}, "notes": ["The indices and the reflectance, at normal incidence, hold well below the gap and above the vibrations, and the polarisability is by Clausius and Mossotti's relation. A single permittivity is a mean over directions, and the single index and the reflectance follow from the mean electronic permittivity. The principal indices are listed lowest first, and the birefringence is their spread.", "Tensors have x along a and y in the plane of a and b, and a Born tensor is that of the atom at its site's listed position, with a row for each direction of the field.", "The listed frequencies are harmonic, at Γ and transverse, with each degenerate set given once. Stability away from Γ wasn't calculated.", "The remaining notes are on the crystal's structure and ground state.", "r²SCAN puts Cu's and Ag's filled d levels too high, so such a compound's gap is typically 1 to 2 eV too narrow, and can close.", "With spin–orbit coupling a gap in r²SCAN is usually too narrow, so it needn't be nearer the real one than the gap without."], "values": {"static_permittivity": 52.9, "electronic_permittivity": 3.14, "ionic_permittivity": 49.8, "refractive_index": 1.77, "principal_refractive_indices": [1.736, 1.791, 1.791], "birefringence": 0.055, "reflectance_below_the_gap": 0.078, "electronic_polarisability_Å3_per_formula_unit": 9.06, "static_permittivity_tensor": [[75.0, 0, 0], [0, 75.0, 0], [0, 0, 8.8]], "electronic_permittivity_tensor": [[3.21, 0, 0], [0, 3.21, 0], [0, 0, 3.02]], "born_charges_e": [{"site": "Ag", "mean": 1.43, "tensor": [[1.28, 0, 0], [0, 1.28, 0], [0, 0, 1.73]]}, {"site": "Bi", "mean": 4.52, "tensor": [[5.04, 0, 0], [0, 5.04, 0], [0, 0, 3.49]]}, {"site": "F", "mean": -1.49, "tensor": [[-2.27, 0, 0], [0, -0.89, 0], [0, 0, -1.3]]}], "infrared_active_frequencies_cm-1": [57, 98, 126, 226, 236], "permittivity_that_each_adds": [29.0, 18.9, 0.69, 0.0, 1.24], "other_optical_frequencies_cm-1": [135, 162, 298, 301, 372], "highest_polar_longitudinal_frequency_cm-1": 369}, "structure": {"cell": {"a": 3.957, "c": 5.816}, "sites": [["Ag", "1a", 0, 0, 0], ["Bi", "1d", 0.5, 0.5, 0.5], ["F", "4i", 0, 0.5, 0.2734]], "relaxed_in": "r²SCAN", "starting_structure": "a calculated one, made by putting other elements into a structure from the Materials Project or the Crystallography Open Database and relaxing it with the learned potential PET-OMat"}, "ground_state": {"method": "r²SCAN", "program": "dft", "energy_above_hull_meV_per_atom": 19, "magnetic_order": "none"}, "notes_on_the_results": {"notes": ["Of the 49.8 that the ions add to the mean permittivity, 29.0 comes from the vibration at 57 cm⁻¹ (kinetic energy 46% Bi, 35% Ag and 20% F) and 18.9 from that at 98 cm⁻¹ (64% F and 36% Ag). The polar vibrations' mean frequency, weighted by what each adds and taken over inverse squares, is 67 cm⁻¹.", "The lowest optical vibration's kinetic energy is 46% Bi, 35% Ag and 20% F, and the highest one's 100% F.", "The structure's symmetry forbids piezoelectricity."]}, "run_times": {"this_property": ["r²SCAN DFPT Γ-point phonons, permittivity and Born charges with their ground state (6 atoms, 150 k-points, further k-points of its own for the field's response): 51 s on 4 vCPUs (Intel Xeon)."]}}